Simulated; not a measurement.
{"formula": "BaSrCaWO6", "space_group": "Cm", "property": "elastic stiffness", "method": {"name": "r²SCAN, from the stresses under small strains with the atoms relaxed, at 0 K", "program": "dft", "known_error": "In our tests of r²SCAN on semiconductors and insulators without moments, the bulk modulus was typically 6% from the measured one (167 crystals), and the shear modulus 4%, mostly too high (57)."}, "notes": ["The values leave out spin–orbit coupling.", "The remaining notes are on the crystal's structure and ground state.", "In a wide-gap oxide of Ti, V, Nb, Ta, Mo or W, the gap in r²SCAN is typically 0 to 15% below the measured edge of absorption, by our tests."], "caution": "Some of these results are doubtful; see the notes after them.", "structure": {"cell": {"a": 10.121, "b": 5.87, "c": 5.92, "beta": 125.15}, "sites": [["Ba", "2a", 0, 0, 0], ["Sr", "2a", 0.4975, 0, 0.4826], ["Ca", "2a", 0.2501, 0, 0.747], ["W", "2a", 0.7487, 0, 0.2472], ["O", "2a", 0.5236, 0, 0.9388], ["O", "2a", 0.976, 0, 0.5315], ["O", "4b", 0.2093, 0.2769, 0.4419], ["O", "4b", 0.2861, 0.2605, 0.0681]], "relaxed_in": "r²SCAN", "starting_structure": "a calculated one from the Materials Project"}, "values": {"bulk_modulus_GPa": null, "shear_modulus_GPa": null, "young_modulus_GPa": null, "poisson_ratio": null, "elastically_stable": null, "elastic_constants_GPa": null, "density_g_per_cm3": 6.29}, "ground_state": {"method": "r²SCAN", "program": "dft", "energy_above_hull_meV_per_atom": 14, "magnetic_order": "none"}, "notes_on_the_results": {"notes": ["A strain of about 1% moves atoms by up to 0.20 Å, too far for the stresses to be taken as linear in it, so there are no reliable elastic constants. The crystal is very soft along that motion, or unstable. Atoms of the site O2, counting that element's sites in the structure's order, move furthest, one of them roughly along b, under the strain ε₂ = +1%, ε₄ = −1.5% (x along a and y in the plane of a and b).", "A linear fit to the stresses all the same gives, in GPa, C₁₁ = 224, C₁₂ = 66.6, C₁₃ = 86.5, C₂₂ = 210, C₂₃ = 92.2, C₃₃ = 205, C₄₄ = 14.4, C₅₅ = 69.9, C₆₆ = 40.9, C₁₅ = 5.2, C₂₅ = −11.9, C₃₅ = −14.1, C₄₆ = 14.9 (atoms relaxed under strains of about 1%, x along a and y in the plane of a and b). Hill's mean of those gives a bulk modulus of 125 GPa and a shear modulus of 38.4 GPa. These numbers may be far off, and don't count as results."]}, "run_times": {"this_property": ["r²SCAN relaxation in a fixed cell for the elastic constants, 6 runs (10 atoms, 5×5×5 k-mesh): from 31 s (5 steps) to 2.1 min (6 steps) on 4 vCPUs (Intel Xeon), summing to 6.5 min.", "r²SCAN relaxation in a fixed cell for the elastic constants, 2 runs (10 atoms, 5×5×5 k-mesh): 12 s (5 steps) and 14 s (6 steps) on 16 vCPUs (AMD EPYC).", "Together these used 33 vCPU-minutes."]}}